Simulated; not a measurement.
{"formula": "CsTbCdSe3", "space_group": "Cmcm", "property": "relaxed structure and ground state", "method": {"name": "optB88-vdW", "program": "VASP 6.6.1", "in_general": "The crystal is relaxed with density functional theory in VASP, a plane-wave PAW code, using optB88-vdW, a nonlocal van der Waals functional, with spin. DFT starts from a learned potential's guess (PET-MAD or PET-OMat) where that lies near the starting structure, and from the starting structure too where the guess goes far. A few collinear magnetic orders are tried wherever a moment survives, and the relaxation keeps the starting symmetry unless such an order lowers it. All this is at 0 K, for perfectly ordered crystals, without zero-point energy, spin–orbit coupling or a Hubbard U. VASP gives the energies, forces and stresses, and our own optimiser moves the atoms and the cell, with the stress corrected for the finite cutoff.", "caveats": ["Holding 4f in the core can leave false steps in formation energy against La and Lu, which keep it in the valence. We haven't measured them in optB88-vdW. A frozen 4f shell overstates the lanthanides' contraction. In our r²SCAN tests against measured cells, insulators' volumes were typically 2% too large with Pr or Nd and 1 to 2% too small with Dy to Tm, against 0.5% too large with Y, La or Lu.", "Our PAW files hold the 4f electrons of Tb in the core, as those of a trivalent ion, so its 4f moments and levels are left out unless a method treats that shell by name."]}, "notes": ["Tb is calculated as trivalent, with its 4f electrons held in the core, so their moment and levels are left out.", "Holding 4f in the core can leave false steps in formation energy against La and Lu, which keep it in the valence. We haven't measured them in optB88-vdW. A frozen 4f shell overstates the lanthanides' contraction. In our r²SCAN tests against measured cells, insulators' volumes were typically 2% too large with Pr or Nd and 1 to 2% too small with Dy to Tm, against 0.5% too large with Y, La or Lu."], "values": {"volume_Å3_per_atom": 31.56, "density_g_per_cm3": 5.62, "formation_energy_eV_per_atom": -1.437, "band_gap_eV": 2.0, "least_direct_gap_eV": 2.0, "magnetic_order_without_4f_moments": "none"}, "structure": {"cell": {"a": 4.281, "b": 15.877, "c": 11.147}, "sites": [["Cs", "4c", 0, 0.2564, 0.25], ["Tb", "4a", 0, 0, 0], ["Cd", "4c", 0, 0.5429, 0.25], ["Se", "4c", 0, 0.939, 0.25], ["Se", "8f", 0, 0.3779, 0.5439]], "relaxed_in": "optB88-vdW", "starting_structure": "a measured one from the Crystallography Open Database", "before_relaxation": {"space_group": "Cmcm", "cell": {"a": 4.261, "b": 15.832, "c": 11.11}, "sites": [["Cs", "4c", 0, 0.2574, 0.25], ["Tb", "4a", 0, 0, 0], ["Cd", "4c", 0, 0.5416, 0.25], ["Se", "4c", 0, 0.9402, 0.25], ["Se", "8f", 0, 0.3793, 0.546]]}}, "measured": ["Measured at 153 K: a = 4.261 Å, b = 15.832 Å and c = 11.110 Å (Mitchell et al., Inorganic Chemistry, 2003; COD 4313793). The relaxed volume is 1.1% larger. In the measured cell, the relaxed fractional coordinates put every atom within 0.04 Å of its measured place."], "notes_on_the_results": {"notes": ["Relaxed CsTbCdSe₃: space group Cmcm, 12 atoms in the primitive cell, 31.56 Å³ per atom, 5.62 g/cm³", "Neighbours: Cs has 8 Se (2 at 3.60, 4 at 3.79 and 2 at 3.80 Å). Tb has 6 Se (4 at 2.93 and 2 at 2.95 Å) [TbSe₆ octahedron, angles 86 to 94°]. Cd has 4 Se (2 at 2.62 and 2 at 2.70 Å) [CdSe₄ tetrahedron, angles 105 to 123°]. Se1 has 2 Cd at 2.70 Å, 2 Tb at 2.95 Å and 2 Cs at 3.60 Å. Se2 has 1 Cd at 2.62 Å, 2 Tb at 2.93 Å and 3 Cs (2 at 3.79 and 1 at 3.80 Å). The shortest Tb–Cd distance is 3.58 Å.", "Formation energy: −1.437 eV per atom, from bcc Cs (space group Im-3m), hcp Tb (space group P6_3/mmc), hcp Cd (space group P6_3/mmc) and trigonal Se (space group P3_121).", "Magnetism: no moments survive from a start with parallel spins. Tb's 4f moment is left out, since its 4f electrons are held in the core.", "Band gap (optB88-vdW): 2.00 eV, direct, at Γ."]}, "run_times": {"this_calculation": ["VASP, optB88-vdW single point, 2 runs (12 atoms): 76 s (81 k-points) and 5.0 min (20 k-points, spin-polarised, light settings) on 16 vCPUs.", "The learned potential PET-OMat, finite-difference Hessian to precondition DFT's relaxation (12 atoms): 10 s on 4 vCPUs (AMD EPYC).", "VASP, optB88-vdW relaxation (12 atoms, 20 k-points, 4 steps): 2.5 min on 16 vCPUs (AMD EPYC).", "VASP, optB88-vdW single point with band energies (12 atoms, 24 k-points, bands at 53 k-points): 2.5 min on 16 vCPUs (AMD EPYC).", "Together these used 3.0 vCPU-hours."]}}